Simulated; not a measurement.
{"step": "Ru(hfac)2(CO)2* + O* → Ru(CF3C(O)CC(CF3)O)(hfac)(CO)2* + OH*", "abbreviations": {"hfac": "hexafluoroacetylacetonate, C5HO2F6"}, "face": "Ru(0001)", "about": "Part of a network of reactions for the thermal atomic layer deposition of Ru on itself. The slab was cut from the crystal at rev-vdW-DF2's lattice (a = 2.711, c = 4.276 Å), and is 6.4 Å thick, with its lowest 50% of atoms held. In rev-vdW-DF2's tests of this slab with Cl, CO and an adatom, a finer k-mesh than the energies' moved an energy of adsorption by up to 0.01 eV (0.5%), a wider cell (where the site was the same) by 0.01 eV (0.6%), and more held layers by 0.07 eV (3.3%), where the percentages are of those energies' mean size.", "method": "Plane-wave PAW DFT in our DFT code. rev-vdW-DF2 made the structures and vibrations, from starts that learned potentials proposed, and r²SCAN+rVV10, optB88-vdW and RPBE are single points on those structures. optB88-vdW is close kin to rev-vdW-DF2, so their agreement shows little, and RPBE has no dispersion, so it binds large fragments too weakly. A star marks what is adsorbed. Each fragment is alone in its cell on a clean face, where a film that grows is crowded and rough. Energies are electronic, with no zero-point energy unless they say so. The slab is Ru100, with its lowest 50 atoms held, in a cell of 1.59 nm² by 27.5 Å, with a dipole correction. Its k-mesh is 2×2 shifted for structures and 3×3 shifted for energies, which are extrapolated from a Gaussian smearing of 0.2 eV. Each energy had a search for lower electronic states. rev-vdW-DF2's also tested for a magnet, and the other methods have spin only where it found one. Wavenumbers are with the slab held still, so by the reduced mass the stretch of a bond to one of its atoms is too low, by up to about half where that atom is much the lighter. Reactants and products are each at their lowest found, and apart, from runs that aren't among those timed here. For a metal complex that any cycle doses, a whole silane, H2, O2, O3 and N2O, that is only among the forms in which it lands from the gas. Atoms count as bonded within 1.22 times the sum of their covalent radii plus 0.1 Å, and hollows of different stacking aren't told apart.", "search": "The learned potential PET-MAD began 18 scans and 40 guesses with the bonds half made, and refined the lowest, which it also tried at 24 other places. Another learned potential climbed from 32 copies of the lowest tops. DFT tried 4 of the lowest paths, and a lower one may exist. Moves between sites and conformers are taken to be faster than the step. One calculator jumped between all these structures, which is the likely cause of any warning on its trajectory's energy.", "known_errors": ["Against 15 barriers of small molecules on Ru, Rh, Ir and NiAl, derived from measurements (three are those of functionals that match molecular beams, one of them RPBE), the mean absolute error was 0.41 eV (46% of the mean size) in rev-vdW-DF2, 0.50 (55%) in r²SCAN+rVV10, 0.35 (39%) in optB88-vdW and 0.16 (18%) in RPBE. On average rev-vdW-DF2 put the 7 from the gas 0.56 eV (77%) too low, the 5 splittings on the surface 0.29 eV (31%) too low and the 3 recombinations 0.28 eV (22%) too high. In rev-vdW-DF2, 29 differences between them of over 0.2 eV (0.87 on average) were 58% off, and 86% had the right sign. So rev-vdW-DF2 missed our pass mark (0.2 eV and 25%, with differences under 50% off and 85% right in sign). RPBE met it. Trends between faces are barely tested. No measured case had a halogen, a precursor or a large ligand, or was on Mo or a silicide.", "In all 26 whole reactions that were checked against tabulated enthalpies (of metal halides, carbonyls and RuO₄), all four methods put the way from the gaseous precursor to the film too far uphill, by a mean 1.6 to 1.9 eV a molecule (47% to 57% of the mean size). Their spread doesn't show this error, and how it's shared among the steps is unknown.", "A random 162 steps were searched again on PET-MAD alone, about three times as hard and from another seed. In rev-vdW-DF2 its top was over 0.1 eV lower (about 14% of a typical barrier) in 24, and that much higher in 11. Only 10 of the lower ones were converged saddles that lead to the products, and those were at most 0.5 eV lower.", "As a test of the program alone, VASP made r²SCAN+rVV10 single points on the same structures for 1099 steps of smaller fragments without spin. Its barriers differed from our DFT code's by a mean 0.004 eV (0.6% of their mean size), and by at most 0.03."], "outcome": "The top is a saddle that was converged on DFT's forces, with a negative curvature along its mode. DFT relaxations from its two sides gave the structures before and after it. Those could stop at 0.05 eV/Å, so either may be a shelf and no true minimum.", "top_above_the_reactants_eV": {"rev-vdW-DF2": 2.32, "r²SCAN+rVV10": 2.7, "optB88-vdW": 2.45, "RPBE": 1.65, "range": "1.05 eV, 46% of their mean size (0.38 eV without RPBE)"}, "reaction_energy_eV": {"rev-vdW-DF2": -0.27, "r²SCAN+rVV10": -0.17, "optB88-vdW": -0.04, "RPBE": 0.01, "range": "0.28 eV, 229% of their mean size (0.23 eV without RPBE)", "signs": "too near zero to tell"}, "rates": {"about": "By transition-state theory, at kT/h over the highest in free energy of the top and the two sides, with no tunnelling, diffusion or count of equivalent paths. Where two fragments meet, a constant is per site, and is to be multiplied by both coverages. The adsorbate's atoms vibrate harmonically on a rigid slab, with imaginary modes and those under 50 cm⁻¹ raised to that, which understates the entropy of what is loosely bound.", "°C": [200, 300, 400], "forward": {"rev-vdW-DF2_zero_point_change_to_the_top_eV": -0.16, "rev-vdW-DF2_prefactor_over_the_top_at_300_°C_per_s": "4.4e+13", "log10_rate_constant_per_s": {"rev-vdW-DF2": [-9.4, -5.3, -2.4], "r²SCAN+rVV10": [-13.5, -8.7, -5.3], "optB88-vdW": [-10.8, -6.5, -3.4], "RPBE": [-2.3, 0.5, 2.6], "range": [11.2, 9.2, 7.9], "range_without_RPBE": [4.1, 3.4, 2.9]}}, "backward": {"rev-vdW-DF2_zero_point_change_to_the_top_eV": -0.02, "rev-vdW-DF2_prefactor_over_the_top_at_300_°C_per_s": "3.1e+12", "log10_rate_constant_per_s": {"rev-vdW-DF2": [-14.8, -10.1, -6.8], "r²SCAN+rVV10": [-17.8, -12.5, -8.8], "optB88-vdW": [-13.7, -9.2, -6.0], "RPBE": [-4.7, -1.8, 0.3], "range": [13.1, 10.7, 9.1], "range_without_RPBE": [4.1, 3.3, 2.8]}}}, "in_rev-vdW-DF2": {"apart": {"Ru(hfac)2(CO)2*": "O to 1 Ru (×3); C to 1 Ru (×5)", "O*": "O to 3 Ru", "Ru(CF3C(O)CC(CF3)O)(hfac)(CO)2*": "Ru to 3 Ru; C to 1 Ru (×6); O to 1 Ru (×4); C to 3 Ru", "OH*": "O to 3 Ru"}, "along_the_path": {"before": {"eV_against_the_top_on_the_structures_mesh": -1.7, "parting_C22–H23_Å": 1.09, "forming_H23–O34_Å": 2.73, "bonded": "Ru to 2 Ru; C to 3 Ru; O to 1 Ru (×3); C to 1 Ru (×3); O to 3 Ru"}, "top": {"eV_against_the_top_on_the_structures_mesh": 0.0, "parting_C22–H23_Å": 1.57, "forming_H23–O34_Å": 1.14, "bonded": "Ru to 2 Ru; C to 3 Ru; O to 1 Ru (×3); C to 1 Ru (×3); F to 1 Ru; O to 2 Ru"}, "after": {"eV_against_the_top_on_the_structures_mesh": -0.44, "parting_C22–H23_Å": 3.54, "forming_H23–O34_Å": 0.97, "bonded": "Ru to 2 Ru; C to 3 Ru; O to 1 Ru (×3); C to 1 Ru (×3); O to 3 Ru"}}, "at_the_top": {"bonds_to_the_slab_Å": {"Ru1–Ru(s)": [2.95, 3.02], "C2–Ru(s)": [2.04, 2.1, 2.35], "O3–Ru(s)": [2.13], "O20–Ru(s)": [2.11], "C21–Ru(s)": [2.27], "C22–Ru(s)": [2.14], "C24–Ru(s)": [2.19], "O25–Ru(s)": [2.12], "F32–Ru(s)": [2.39], "O34–Ru(s)": [2.03, 2.12]}, "own_bonds_Å": {"Ru1–C2": 2.19, "C2–O3": 1.27, "Ru1–C4": 1.85, "C4–O5": 1.15, "Ru1–O6": 2.06, "O6–C7": 1.27, "C7–C8": 1.4, "C8–C10": 1.4, "Ru1–O11": 2.06, "C10–O11": 1.27, "C10–C12": 1.54, "C12–F13": 1.36, "C12–F14": 1.34, "C12–F15": 1.35, "C7–C16": 1.54, "C16–F17": 1.35, "C16–F18": 1.35, "C16–F19": 1.35, "Ru1–O20": 2.13, "O20–C21": 1.4, "C21–C22": 1.42, "C22–C24": 1.47, "Ru1–O25": 2.19, "C24–O25": 1.43, "C24–C26": 1.53, "C26–F27": 1.36, "C26–F28": 1.36, "C26–F29": 1.35, "C21–C30": 1.53, "C30–F31": 1.34, "C30–F32": 1.41, "C30–F33": 1.33, "H23–O34": 1.14}, "bader_charge_e": -2.43, "bader_charges_e": {"Ru1": 1.2, "C2": 0.34, "O3": -1.03, "C4": 0.98, "O5": -1.09, "O6": -1.05, "C7": 0.8, "C8": -0.0, "C10": 0.81, "O11": -1.05, "C12": 1.78, "F13": -0.61, "F14": -0.62, "F15": -0.62, "C16": 1.78, "F17": -0.62, "F18": -0.62, "F19": -0.62, "O20": -0.98, "C21": 0.4, "C22": -0.26, "C24": 0.35, "O25": -0.99, "C26": 1.72, "F27": -0.63, "F28": -0.64, "F29": -0.64, "C30": 1.71, "F31": -0.61, "F32": -0.62, "F33": -0.63, "O34": -0.94}, "work_function_eV": {"clean": 5.29, "with_it": 5.51}, "d_band_centre_of_the_bonded_atoms_when_clean_eV": -1.46, "largest_move_of_a_slab_atom_Å": 0.11, "wavenumbers_cm-1": "994i 15 20 24 27 37 51 55 57 61 69 71 77 85 99 106 110 116 124 139 157 171 178 185 200 211 220 231 247 249 255 263 266 269 278 315 322 344 346 368 373 394 396 401 409 444 460 472 486 490 494 500 504 507 509 513 518 525 557 566 569 578 586 615 634 664 681 698 721 729 742 752 790 798 809 888 910 937 974 1031 1047 1075 1087 1092 1101 1125 1134 1146 1157 1165 1188 1202 1205 1280 1284 1295 1360 1448 1525 1576 1994 3160", "structure_Å": "Ru1 0.00 0.00 2.67; C2 0.55 1.74 1.47; O3 0.65 2.88 2.03; C4 -1.25 1.18 3.35; O5 -2.05 1.87 3.82; O6 1.67 0.85 3.53; C7 2.08 0.63 4.70; C8 1.53 -0.19 5.69; H9 1.98 -0.21 6.67; C10 0.45 -1.04 5.43; O11 -0.17 -1.20 4.33; C12 -0.12 -1.91 6.57; F13 -1.26 -1.34 7.03; F14 -0.41 -3.14 6.15; F15 0.75 -2.01 7.60; C16 3.40 1.38 4.99; F17 3.25 2.70 4.75; F18 3.81 1.23 6.27; F19 4.37 0.91 4.18; O20 -1.53 -1.33 2.04; C21 -1.31 -2.72 2.15; C22 -0.10 -3.45 2.09; H23 -0.41 -4.99 2.07; C24 1.27 -2.93 2.02; O25 1.39 -1.51 1.91; C26 2.24 -3.49 3.07; F27 1.88 -3.17 4.34; F28 3.50 -3.00 2.91; F29 2.31 -4.84 3.02; C30 -2.45 -3.29 3.00; F31 -2.61 -2.60 4.14; F32 -3.70 -3.16 2.35; F33 -2.33 -4.58 3.30; O34 -0.63 -6.02 1.62; Ru(s) 0.66 -1.16 -0.04; Ru(s) -0.81 1.16 0.08; Ru(s) 2.00 1.18 0.05; Ru(s) 0.59 3.59 0.02; Ru(s) -2.10 -1.14 0.02; Ru(s) -0.82 -3.48 0.07; Ru(s) 1.92 -3.50 0.01; Ru(s) -3.54 -3.51 -0.01; Ru(s) -2.06 -5.87 0.08; Ru(s) 0.58 -5.90 0.00"}}, "notes": ["Ru(hfac)2(CO)2* is taken as it lands from the gas, with no full bond from its Ru to the slab. A form with one may be much lower, and may be the one in which it lands on another face.", "Whatever has over nine atoms other than H is in a wider cell than the rest. Each energy is taken against its own cell's clean slab."], "run_times": ["a search for a fragment's poses with the learned potential PET-MAD (133 atoms): 2,227 s on 16 vCPUs (AMD EPYC).", "a search for a step's saddles with the learned potential PET-MAD (134 atoms): 1,068 s on 16 vCPUs (Intel Xeon).", "rev-vdW-DF2 search for a saddle and its ends in our DFT code, with the learned potential PET-MAD choosing the steps, 2 runs (134 atoms): 1,839 to 2,787 s each on 16 vCPUs (AMD EPYC).", "rev-vdW-DF2 relaxation of a slab in our DFT code (100 atoms): 82 s on 16 vCPUs (AMD EPYC).", "rev-vdW-DF2 single point on a slab in our DFT code, with a search for lower electronic states, 2 runs (100 atoms): 43 to 1,062 s each on 16 vCPUs (AMD EPYC).", "r²SCAN+rVV10 single point on a slab in our DFT code, with a search for lower electronic states, 2 runs (100 to 134 atoms): 330 to 584 s each on 16 vCPUs (AMD EPYC).", "optB88-vdW single point on a slab in our DFT code, with a search for lower electronic states, 2 runs (100 to 134 atoms): 94 to 174 s each on 16 vCPUs (AMD EPYC).", "RPBE single point on a slab in our DFT code, with a search for lower electronic states, 2 runs (100 to 134 atoms): 73 to 122 s each on 16 vCPUs (AMD EPYC).", "searches for saddles and their ends with a learned potential, and not DFT (134 atoms): 23 s on one shared H100.", "a run of our DFT code that needed more memory (134 atoms): 590 s on 16 vCPUs (Intel Xeon).", "rev-vdW-DF2 single point on a slab in our DFT code, with a search for lower electronic states (134 atoms): 904 s on 32 vCPUs (Intel Xeon).", "rev-vdW-DF2 force constants of an adsorbate by finite differences in our DFT code, 6 runs (134 atoms): 1,423 to 4,917 s each on 16 vCPUs (AMD EPYC, Intel Xeon)."]}